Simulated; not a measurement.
{"formula": "NdYBr5", "space_group": "P2_1/m", "property": "band gap", "method": {"name": "HSE06, without phonons or spin–orbit coupling", "program": "our DFT code", "known_error": "We have no test on such magnets, and in our tests on 44 magnetic insulators of 3d metals HSE06 missed the measured gap by 0.7 eV on average."}, "notes": ["Whether the gap is direct is judged in the zone of the magnetic cell, which is twice as large as the crystal's primitive cell and folds its bands.", "Real 4f levels can lie within the gap, and absorb light below it.", "The remaining notes are on the crystal's structure and ground state.", "Nd is calculated as trivalent, with its 4f electrons held in the core, so their moment and levels are left out. Its PAW file is pslibrary's, regenerated with an added f projector that was set by agreement with VASP.", "Nd is really divalent in salts such as its diiodide, but is held trivalent here. This crystal's salt-forming anions can't take three electrons from each Nd, so it may really hold Nd²⁺, with another gap, volume and energy, or lie above a mixture that does.", "r²SCAN+rVV10 can choose the wrong magnetic order, or give one to a crystal that really has none."], "caution": "The crystal's structure or ground state is in some doubt; see the notes after the results.", "values": {"band_gap_eV": 0.89, "gap_type": "indirect", "least_direct_gap_eV": 1.08, "sizes_of_the_largest_moments_within_atomic_spheres_μB": {"Nd": 0.17, "Y": 0.17}}, "structure": {"cell": {"a": 7.786, "b": 4.065, "c": 13.107, "beta": 89.62}, "sites": [["Nd", "2e", 0.0844, 0.25, 0.1608], ["Y", "2e", 0.58, 0.25, 0.657], ["Br", "2e", 0.1527, 0.25, 0.9279], ["Br", "2e", 0.3127, 0.25, 0.4882], ["Br", "2e", 0.6554, 0.25, 0.2797], ["Br", "2e", 0.6404, 0.25, 0.8766], ["Br", "2e", 0.9514, 0.25, 0.6741]], "relaxed_in": "r²SCAN+rVV10", "starting_structure": "a calculated one from the Alexandria database"}, "ground_state": {"method": "r²SCAN+rVV10", "program": "our DFT code", "energy_above_hull_meV_per_atom": 0, "band_gap_eV": 0.57, "magnetic_order_without_4f_moments": "antiferromagnetic"}, "notes_on_the_results": {"notes": ["The remaining notes are on the crystal's structure and ground state.", "The crystal's strongest bonds, judged by their lengths, formed layers before its relaxation, and now form a three-dimensional network."]}, "run_times": {"this_property": ["Our DFT code, HSE06 single point with band energies (28 atoms, 10 k-points, bands at 8 k-points, spin-polarised): 7.6 min on 32 vCPUs (AMD EPYC)."]}}